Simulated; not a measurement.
{"formula": "V5Fe4Co", "space_group": "P4/mmm", "property": "magnetic ground state among collinear orders", "method": {"name": "r²SCAN", "program": "dft", "known_error": "On metals of V to Ni other than oxides and halides in our tests, it told rightly whether a magnet has a net moment or is an antiferromagnet in 82 of 96, made strong magnets' net moments 14% too large on average, and gave moments to 13 of 22 that have no magnetic order. Its competing phases and elements may have used any of our builds. Put on one zero, their energies agreed within 0.13 meV per atom in nine of ten, but about one magnetic run in fifty ended in another state."}, "notes": ["The moments are spins alone, and a site's is that within a sphere whose radius is about 0.4 of its atom's shortest bond.", "A label such as V1 counts that element's sites, in the structure's order.", "The polarisation is averaged over about 0.1 eV.", "Moments that are too large can reverse the polarisation's sign, as they do in iron.", "r²SCAN puts the magnetic metals Cr, Fe and Co too low in energy beside many of their compounds, so one that has been made can seem unstable, most of all where that element is among its competing phases.", "In our tests r²SCAN made most magnetic metals' net moments too large, a few by over half. A weak moment can be several times too large, and even a large one may not be real."], "caution": "Some of these results are doubtful; see the notes after them.", "structure": {"cell": {"a": 2.929, "c": 14.474}, "sites": [["V", "1a", 0, 0, 0], ["V", "2g", 0, 0, 0.2021], ["V", "2g", 0, 0, 0.4021], ["Fe", "2h", 0.5, 0.5, 0.102], ["Fe", "2h", 0.5, 0.5, 0.3047], ["Co", "1d", 0.5, 0.5, 0.5]], "relaxed_in": "r²SCAN", "starting_structure": "a calculated one from the Alexandria database"}, "values": {"magnetic_order": "ferrimagnetic", "kind_of_order_is_decided_in_this_method": true, "net_moment_μB_per_formula_unit": 0.65, "magnetisation_T": 0.061, "site_moments_μB": {"V1": -1.26, "V2": -1.24, "V3": -0.99, "Fe1": 2.39, "Fe2": 2.2, "Co": -1.42}, "spin_polarisation_at_fermi_level_percent": 4, "list_of_orders": [{"order": "the ground state's order (spins opposed in all of the Fe2–V3 pairs at 2.51 Å, none of the Co–V3 pairs at 2.51 Å, all of the Fe1–V2 pairs at 2.53 Å, all of the Co–Fe2 pairs at 2.83 Å and none of the Fe1–Fe1 pairs at 2.93 Å)", "energy_meV_per_magnetic_atom": -12.4}, {"order": "spins opposed in all of the Fe2–V3 pairs at 2.51 Å, none of the Co–V3 pairs at 2.51 Å, all of the Fe1–V2 pairs at 2.53 Å, half of the Co–Fe2 pairs at 2.83 Å and none of the Fe1–Fe1 pairs at 2.93 Å (1.2 μB on only 4/5 of the V)", "energy_meV_per_magnetic_atom": -2.7}, {"order": "spins opposed in all of the Fe1–V2 pairs at 2.53 Å, none of the Co–Fe2 pairs at 2.83 Å and none of the Fe1–Fe1 pairs at 2.93 Å (1.3 μB on only 3/5 of the V)", "energy_meV_per_magnetic_atom": 0}]}, "ground_state": {"method": "r²SCAN", "program": "dft", "energy_above_hull_meV_per_atom": 78}, "notes_on_the_results": {"notes": ["By their coarse meshes of k-points, the list's energies can be several meV off.", "Spins are opposed in all of the Fe2–V3 pairs at 2.51 Å and in none of the Co–V3 pairs at 2.51 Å.", "This is the lowest state found from 109 collinear starts. The list's distances and energies, per V or Fe or Co atom, are from rougher runs with fewer k-points, on one structure close to the final one. With the two compared states relaxed and with the full k-points, this state lies 8.4 meV per V or Fe or Co atom below the state that parallel spins led to. Some spins of a parallel start turned over by themselves, so there is no relaxed parallel state to compare with. The list leaves out further states, from +36 up."]}}